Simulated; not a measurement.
{"material": "amorphous Si₅₂Al₄₈ oxide", "nominal_atomic_percent": {"Al": 17.39, "O": 63.77, "Si": 18.84}, "how_its_cells_were_made": "The learned potential PET-MAD-S 1.6 cooled 6 melts of about 101 atoms (starting temperature 3700 to 4500 K) at 81 to 99 K/ps, with its pressure corrected to DFT's, to 45% of their starting temperature, and then to 300 K in a few ps. VASP, in r²SCAN+rVV10 without spin, then relaxed each glass's atoms and volume at 0 K. Springs kept the hot anions from pairing. So fast a quench leaves more disorder than a real glass has, and the composition may really crystallise or unmix.", "cell": "Number 4 of 6. One cell's values scatter about the glass's.", "atoms_in_the_cell": {"Al": 18, "O": 65, "Si": 19}, "structure": {"method": "A learned potential's quench, last relaxed in r²SCAN+rVV10 by our DFT code.", "cubic_cell_side_angstrom": 11.009, "positions_angstrom": {"Al": [[1.49, 6.53, 7.28], [8.67, 3.58, 10.0], [3.2, 7.86, 9.03], [0.56, 7.79, 4.25], [0.26, 9.27, 6.76], [0.38, 9.17, 1.43], [4.11, 8.03, 6.05], [6.57, 5.71, 2.46], [2.75, 5.55, 4.35], [2.84, 2.33, 4.2], [10.71, 5.19, 3.9], [0.47, 7.39, 10.49], [5.86, 6.26, 5.25], [7.34, 5.55, 8.07], [9.08, 7.45, 3.16], [0.36, 1.99, 10.07], [4.07, 4.67, 2.0], [6.28, 3.62, 4.21]], "O": [[5.92, 7.83, 6.16], [3.99, 9.9, 6.23], [4.46, 2.12, 9.97], [2.89, 1.14, 0.96], [6.55, 5.63, 9.58], [6.36, 7.81, 0.1], [6.45, 0.37, 8.48], [3.32, 6.29, 2.41], [5.04, 3.42, 5.44], [1.6, 7.89, 0.89], [8.0, 9.43, 6.42], [5.35, 9.6, 4.25], [0.98, 7.78, 6.09], [8.02, 2.08, 9.58], [5.95, 5.28, 6.9], [4.2, 6.89, 10.01], [0.81, 10.73, 1.76], [10.67, 9.03, 10.74], [1.52, 10.41, 7.01], [1.52, 7.32, 9.11], [4.1, 6.56, 5.01], [6.97, 5.27, 4.34], [10.38, 9.38, 5.18], [8.37, 10.1, 9.85], [0.02, 5.75, 7.97], [4.09, 8.68, 1.39], [5.71, 10.2, 10.63], [8.23, 6.42, 1.98], [10.26, 6.3, 0.04], [8.23, 1.53, 6.9], [8.02, 6.96, 7.37], [2.11, 8.48, 3.35], [0.51, 2.12, 0.75], [5.46, 5.67, 1.01], [0.24, 3.25, 7.39], [1.94, 5.11, 6.15], [3.96, 0.95, 4.32], [6.47, 8.83, 8.5], [1.19, 6.14, 3.87], [3.31, 3.8, 0.71], [8.74, 4.46, 8.36], [3.36, 9.59, 8.82], [3.84, 3.63, 7.84], [6.04, 7.26, 3.33], [10.25, 4.85, 2.29], [7.51, 2.5, 4.46], [2.14, 2.54, 5.76], [1.58, 1.82, 3.17], [6.52, 9.56, 1.96], [10.49, 8.32, 2.66], [6.15, 0.56, 5.72], [9.86, 6.67, 4.46], [10.91, 3.87, 4.95], [10.26, 9.26, 8.17], [8.55, 0.2, 4.62], [10.69, 0.48, 9.59], [8.39, 4.4, 0.44], [5.67, 4.09, 2.66], [8.03, 8.76, 3.92], [3.21, 4.03, 3.57], [3.24, 7.3, 7.35], [6.29, 2.94, 7.81], [10.47, 3.51, 9.71], [2.13, 2.37, 9.62], [3.53, 0.99, 7.69]], "Si": [[6.41, 8.81, 3.36], [5.21, 3.79, 6.97], [2.83, 7.8, 2.06], [7.28, 1.72, 8.22], [6.8, 10.14, 9.43], [3.51, 2.27, 8.64], [10.0, 10.04, 9.55], [7.61, 1.25, 5.42], [1.38, 1.2, 1.74], [5.55, 9.05, 0.75], [1.06, 3.67, 6.02], [5.62, 6.44, 10.6], [9.39, 5.45, 1.11], [3.0, 10.48, 7.55], [10.43, 4.34, 8.25], [7.17, 8.28, 7.17], [8.82, 9.72, 5.08], [3.25, 2.38, 0.04], [4.83, 10.91, 5.08]]}}, "density": {"method": "The volume that VASP's r²SCAN+rVV10 gave after the learned potential's quench.", "known_error": "It was 4% from the measured density (root mean square) in 45 oxide glasses and dense films.", "g_per_cm3": 2.56}, "thermal_conductivity": {"method": "Calculated by the harmonic theory of Allen and Feldman, in r²SCAN+rVV10 without spin, by our plane-wave PAW DFT code. That relaxed the cell's atoms again at its volume, to 0.003 eV/Å, and found its force constants by perturbation theory, at 500 eV and Γ. They were interpolated to 4×4×4 wavevectors, with the long-ranged forces of the Born charges. A mode's diffusivity sums its couplings to the others by the heat flux, and we gave that sum's delta function a Gaussian's standard deviation of 1.5 meV, which is four spacings of the lower half of the modes. The modes have Bose–Einstein statistics, and the structure is frozen at every temperature. Anharmonicity, the long free paths of sound waves, any electrons' heat and a film's interfaces are left out.", "known_error": "It usually reads low, and it failed its check on films. For about 55 bulk oxide glasses at room temperature, it gave a median 0.8 of the measured value, and 0.65 to 1.1 for eight in ten. About a quarter of those were measured as diffusivities, which we multiplied by our own heat capacities. For 19 oxide and nitride films the median was 0.8 too, but that range was 0.5 to 1.6, and it predicted the changes between one laboratory's films no better than assuming none. In–Zn and In–Ga–Zn oxides read 0.45 to 0.75, and no oxide of Hf or Zr could be checked. Other temperatures are nearly unchecked, and the cold values can be much lower still, as Si₃N₄'s was at 100 K.", "at_300_k_w_per_m_k": 0.993, "along_x_y_and_z_at_300_k_w_per_m_k": [0.934, 0.946, 1.1], "by_temperature_w_per_m_k": {"100 K": 0.45, "150 K": 0.655, "200 K": 0.804, "250 K": 0.912, "300 K": 0.993, "400 K": 1.1, "500 K": 1.17, "600 K": 1.21}}, "dielectric_response": {"method": "Perturbation theory in r²SCAN+rVV10 by our DFT code, on a shifted 2×2×2 mesh, with the ions' part from the harmonic modes at Γ. One soft mode can dominate that part in a cell.", "known_error": "These weren't themselves checked against measurements. In 356 oxide cells both constants were a median 2% above those of a method in VASP, whose static constant erred by about 25% against measured oxides. That one was 1.6 to 1.8 times too high for five of nine films with much La or Zr, and only 0.4 to 0.6 of the four highest measured constants, those of Nb₂O₅, SrTa₂O₆, LaLuO₃ and a bismuth borate.", "electronic_dielectric_constant": 2.39, "static_dielectric_constant": 5.59, "mean_born_charges_e": {"Al": 2.7, "O": -1.66, "Si": 3.14}}, "run_times": ["r²SCAN+rVV10 relaxation, perturbation theory with a field and Allen–Feldman sums in our DFT code (102 atoms): 406 s on 16 vCPUs (AMD EPYC)."]}